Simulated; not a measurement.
{"property": "XPS core-level shifts at a defect", "host": "silicon", "formula": "Si", "space_group": "Fd-3m", "defect": "S on a site of Si next to S on a site of Si", "symbol": "S_Si–S_Si(+2)", "charge": 2, "series": ["Core-level shifts of S in silicon", "Core-level shifts of the host's atoms around a guest on a site of Si next to S on a site of Si in silicon"], "method": "Every value is calculated by DFT, and not measured, in the plane-wave PAW program VASP 6.6.1. The cell has 216 sites, on a lattice from r²SCAN in our DFT code, with one mean-value k-point, a cutoff of 320 eV and the PAW files S_GW and Si_GW. The start is the lowest state of this charge in an earlier search of many sites, shapes and spins, in r²SCAN and HSE06. Its relaxation is in the meta-GGA r²SCAN, as a closed shell. That state's bonds, charges and core levels are used to choose at most three atoms, within 5.5 Å of the defect. On that structure, r²SCAN, the screened hybrid HSE06 and the GGA PBEsol give each one's binding energy as the difference of two total energies (ΔSCF), without and with a whole core hole. Its electron leaves the cell, the valence electrons relax, and the atoms and the other core electrons are held. The hole has no spin, and there is no spin–orbit coupling. Such an energy holds a constant of the PAW file, so only its shift is given, from a reference in the same supercell. Our own code aligns each cell with the perfect one by its far atoms' core levels, and takes out the potential of a charged defect's images, as Kumagai and Oba's point charges (Phys. Rev. B 89, 195205) in the crystal's calculated static permittivity. The warm-ups start from neutral atoms' density, which in a charged cell draws a harmless warning from VASP's mixer (BRMIX).", "definitions": "A positive shift is to a higher binding energy. It's that between two peaks of one sample, with one Fermi level, in the limit of few defects. A defect that moves the Fermi level also moves all the peaks together, which isn't counted. A charged defect's own potential is counted, with no screening by free carriers or by a nearby defect of the other sign. The initial-state part is from the Kohn–Sham core level in the ground state, and the screening part is the rest, which is negative where the electrons screen the hole better than at the reference. The final state is the one that an SCF with a closed shell reached, and there are no satellites, widths or intensities. Few atoms lie beside a dilute defect, so a shift doesn't show that its peak could be seen. A small v is a vacancy.", "lab_check": "This method missed its lab check, whose mark was a mean miss of 25%. On 36 shifts of a host's atom with one or two known bonds changed, r²SCAN's mean miss was 0.63 eV, or 56% of the measured shifts' mean size (59% in HSE06 and 52% in PBEsol). Of the 34 that were measured at 0.3 eV or more, it gave 33 the right sign and 1 almost no shift, but it gave the smaller shift of Si–H in silicon the wrong sign. All are lines of O, C, Si, Ge or As, so no metal's line was checked, and none was measured at a lone defect in a bulk crystal. They are of the same bond at a surface, at an interface or in a film, where its strain, screening and charge differ. Our shift was too large in 13 of the 14 where our defect was charged (mostly O–H), and too small in 15 of the 22 where it was neutral. On 6 shifts between two forms of a guest, mostly in heavily doped or implanted samples, r²SCAN's mean miss was 2.55 eV (89%), with every sign right. Most of that miss is from two shifts in SiO₂ between forms of opposite charge, which it made about 2.5 times too large.", "known_error": "In our tests in r²SCAN, a cell about twice as large moved 35 shifts at 16 charged defects by a mean 0.02 eV (1.5% of their mean size) and at most 0.08, and 12 shifts at 6 neutral ones by a mean 0.04 eV (6%) and at most 0.15, at a deep defect in silicon. A cutoff of 600 eV with harder PAW files for the light elements moved 20 shifts by a mean 0.01 eV (0.7%). Like atoms' core levels in the perfect cells differ by up to 0.04 eV, and mostly by under 0.01, so a shift of under 0.1 eV means little. Searching 61 defects again, with three times the random moves, found a lower state at 7 of their 183 stable charges (4%).", "notes": ["With one k-point, atoms that should be alike beside a deep defect in silicon can differ in their places and shifts, and the most shifted of them is the one given. ", "In our tests on a few gas molecules, the frozen core of this PAW file for S made S 2p shifts about 6% larger than all-electron ΔSCF's in PySCF.", "In our tests on a few gas molecules, the frozen core of this PAW file for Si made Si 2p shifts about 10% larger than all-electron ΔSCF's in PySCF with bonds to F or Cl, and about 20% with bonds to O."], "lines": [{"line": "S 2p", "atom": "S1", "which": "the defect's own S", "neighbours_in_r²SCAN": "3 Si at 2.29 Å", "against": "the line of S_Si(0) in the same crystal", "note": "With the hole in the reference the far atoms feel only part of the charge that they do of a hole in the perfect crystal (66% in r²SCAN, 72% in HSE06 and 73% in PBEsol). So some charge may have fallen towards that hole, or another final state may lie close by, and this shift is less sure.", "shift_eV": {"r²SCAN": 0.63, "HSE06": 0.67, "PBEsol": 0.55}, "agreement_between_methods": "The three methods agree on the sign. They span 0.12 eV, or 19% of their mean size.", "parts_in_r²SCAN_eV": {"initial_state": 0.19, "screening": 0.44}, "alignment_and_images_included_in_r²SCAN_eV": 0.4, "reference_sites_in_r²SCAN": [{"neighbours": "4 Si at 2.39 to 2.49 Å"}]}, {"line": "Si 2p", "atom": "Si3", "which": "the Si whose bonds the defect changes most, or one of several such, which is on or near a site of its own, 2.3 Å from the nearest part of the defect", "neighbours_in_r²SCAN": "1 S at 2.29 Å and 3 Si at 2.33 to 2.37 Å", "against": "the line of Si in the perfect crystal", "shift_eV": {"r²SCAN": 1.4, "HSE06": 1.46, "PBEsol": 1.27}, "agreement_between_methods": "The three methods agree on the sign. They span 0.19 eV, or 14% of their mean size.", "parts_in_r²SCAN_eV": {"initial_state": 1.38, "screening": 0.02}, "alignment_and_images_included_in_r²SCAN_eV": 0.41, "reference_sites_in_r²SCAN": [{"neighbours": "4 Si at 2.36 Å"}]}], "structure_in_r²SCAN": {"shape": "One S lies 0.39 Å from a 4-fold site of Si, with 3 Si at 2.29 Å. One S lies 0.39 Å from a 4-fold site of Si, with 3 Si at 2.29 Å. Those two atoms are 3.14 Å apart.", "largest_force_eV_per_Å": 0.01, "triplet_above_the_closed_shell_at_this_structure_and_k_point_eV": 0.91, "nearest_and_most_shifted_atoms": {"columns": "atom, x, y and z (Å from the defect's middle), and initial-state shift (eV; S 2p and Si 2p) from its own site in the perfect crystal, or for one of the defect's own atoms from its reference", "rows": ["S1 -0.905 0.906 0.905 +0.19", "S2 0.905 -0.906 -0.905 +0.19", "Si3 2.119 -2.122 0.609 +1.38", "Si4 0.609 2.122 2.119 +1.38", "Si5 -2.119 2.122 -0.609 +1.38", "Si6 -0.608 -2.122 -2.119 +1.38", "Si7 -2.120 -0.612 2.120 +1.37", "Si8 2.121 0.611 -2.120 +1.37", "Si9 -0.736 3.466 3.466 +0.44", "Si10 -3.466 3.466 0.736 +0.44", "Si11 0.737 -3.466 -3.466 +0.44", "Si12 3.467 -3.466 -0.736 +0.44", "Si13 -3.466 0.734 3.466 +0.44", "Si14 3.467 -0.734 -3.467 +0.44", "Si15 3.374 -0.666 1.993 +0.64", "Si16 -3.374 0.666 -1.993 +0.64", "Si17 -3.376 -1.995 0.666 +0.65", "Si18 -0.665 -1.995 3.376 +0.65"]}, "references": {"S_Si(0)": "One S lies on a 4-fold site of Si, with 4 Si at 2.39 to 2.49 Å."}, "primitive_cell_Å": ["0.0000 2.7221 -2.7221", "-2.7221 -2.7221 0.0000", "0.0000 2.7221 2.7221"], "supercell_matrix": [[-3, -6, -3], [-3, 0, 3], [-3, 0, -3]], "nearest_image_Å": 16.3}, "run_times": ["r²SCAN relaxation in VASP, with core levels and a triplet's single point, 2 runs (216 atoms): 613 to 975 s each on 16 vCPUs (AMD EPYC).", "r²SCAN relaxation of the perfect cell in VASP, with core levels and Bader charges (216 atoms): 466 s on 16 vCPUs (AMD EPYC).", "r²SCAN single point in VASP, and its Bader charges in critic2 (216 atoms): 447 s on 16 vCPUs (Intel Xeon).", "r²SCAN single points without a core hole and with each, in VASP, from a semilocal warm-up, 3 runs (216 atoms): 488 to 764 s each on 16 vCPUs (AMD EPYC, Intel Xeon).", "HSE06 single point without a core hole, in VASP, from a semilocal warm-up, 3 runs (216 atoms): 1,220 to 1,253 s each on 16 vCPUs (AMD EPYC).", "HSE06 single point with a core hole, in VASP, from a semilocal warm-up, 4 runs (216 atoms): 796 to 1,548 s each on 16 vCPUs (AMD EPYC).", "PBEsol single points without a core hole and with each, in VASP, from a semilocal warm-up, 3 runs (216 atoms): 215 to 636 s each on 16 vCPUs (AMD EPYC, Intel Xeon).", "PBEsol single point without a core hole, in VASP, from a semilocal warm-up (216 atoms): 156 s on 16 vCPUs (AMD EPYC)."]}